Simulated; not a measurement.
{"formula": "Fe2Co3Ni2", "space_group": "C2/m", "property": "surface energy and work function", "of": {"face": "(0 0 1)", "termination": "half a plane of Co, with Fe at 0.82 Å beneath it as cut"}, "method": {"name": "r²SCAN on a slab", "program": "dft", "known_error": "In our r²SCAN tests on four faces of Fe and Ni, work functions were 0.25 to 1.0 eV too low, and Fe's mean surface energy matched measurement; other magnets' are untested."}, "notes": ["The slab was started in the crystal's magnetic order, and no other was tried at the face.", "The surface stress is rough: in our test on one face of a metal, it went from 0.8 to 1.9 N/m with the mesh and the thickness.", "The moments are sizes, for each element's outermost atoms, however deep those lie. Each is within a sphere whose radius is about 0.4 of its atom's shortest bond, so a change in that bond at the face changes the value by that alone.", "The cut leaves half of one plane on each side, and a face that ends in a whole plane can have very different values.", "The slab is bare and stoichiometric. A learned potential (PET-OMat) chose its cut and starting positions, from which r²SCAN relaxed it. A reconstruction may have been missed, and no other thickness was tried.", "The remaining notes are on the crystal's structure and ground state.", "r²SCAN puts the magnetic metals Cr, Fe and Co too low in energy beside many of their compounds, so one that has been made can seem unstable, most of all where that element is among its competing phases.", "r²SCAN can give a metal moments that are too large, or that the real one lacks, and can choose the wrong order."], "values": {"surface_energy_J_per_m2": 2.69, "work_function_eV": 4.04, "tensile_surface_stress_averaged_over_directions_N_per_m": 1.2, "outer_atoms_move_out_from_slab_middle_A": {"Co": -0.22}, "moment_within_spheres_of_topmost_atoms_μB": {"Co": 2.04, "Fe": 3.17, "Ni": 0.81}, "their_moment_within_spheres_in_the_crystal_μB": {"Co": 1.84, "Fe": 2.99, "Ni": 0.77}}, "structure": {"cell": {"a": 7.797, "b": 3.615, "c": 5.546, "beta": 99.13}, "sites": [["Fe", "4i", 0.2922, 0, 0.8506], ["Co", "2a", 0, 0, 0], ["Co", "4i", 0.1354, 0, 0.426], ["Ni", "4i", 0.4228, 0, 0.2946]], "relaxed_in": "r²SCAN", "starting_structure": "a calculated one from the Alexandria database", "slab": {"atoms": 28, "thickness_A": 11.0, "surface_cell": {"a": 3.62, "b": 7.8, "gamma": 90.0}}}, "ground_state": {"method": "r²SCAN", "program": "dft", "energy_above_hull_meV_per_atom": 101, "magnetic_order": "ferromagnetic"}, "notes_on_the_results": {"notes": ["The cut breaks 21.3 Fe–Co (2.48 to 2.54 Å), 14.2 Co–Ni (2.57 Å), 14.2 Fe–Fe (2.61 Å), 14.2 Fe–Ni (2.51 Å) and 7.1 Co–Co (2.43 Å) bonds per nm², for the two new faces together.", "Another cut of this face gives 2.54 J/m²."]}, "run_times": {"this_property": ["The learned potential PET-OMat, first guess at the structure, which DFT may not use (7 atoms): 11 s on 4 vCPUs (AMD EPYC).", "The learned potential PET-OMat, screening and relaxations of candidate slabs, 4 runs (at most 96 atoms): from 34 s (1 face) to 2.2 min (17 faces) on 16 vCPUs, summing to 4.0 min.", "r²SCAN relaxation in a fixed cell, 4 runs (spin-polarised, cell with vacuum): from 3.0 min (14 atoms, 100 k-points, 5 steps) to 47 min (42 atoms, 36 k-points, 5 steps) on 16 vCPUs, summing to 64 min.", "r²SCAN single point, 8 runs (spin-polarised): from 59 s (14 atoms, 225 k-points, cell with vacuum) to 12 min (42 atoms, 78 k-points, cell with vacuum) on 16 vCPUs, summing to 31 min.", "Together these used 26 vCPU-hours.", "These runs were for 4 cuts of its faces together."]}}